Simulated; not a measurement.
{"formula": "Cs2KMo3F12", "space_group": "R-3m", "property": "orbital make-up of the electronic states", "method": {"name": "r²SCAN+U (U = 2.7 eV on Mo), with Löwdin's projections of the states", "program": "our DFT code", "known_error": "In our tests on eleven compounds of Cr to Ni, VASP's U, which acts on other orbitals than our DFT code's, gave the d states 1 to 9 points more of the valence edge, in one made the lowest empty state another band's, and moved the d states' centre up by up to 0.4 eV and the anion's p down by up to 0.6 in the five where those were compared, while another choice of orbitals often changes a share by 10 to 60% of itself."}, "notes": ["Our DFT code projects the states on free atoms' orbitals, made orthogonal by Löwdin's method, and our own script averages over energy, so counts and shares are approximate.", "A shell's centre is the mean energy of the middle 80% of its filled states, over all its element's atoms, and its marks are the means around their 10% and 90% points. Its count includes its share of the bonds, so a formally empty shell has one too.", "What a shell has below the lowest energy that is counted, as in the 2s bands of N, O and F, is left out, so its count can be short.", "Energies are from the valence-band top, and states are counted down to −12 eV, or −17 for Cs 5p and K 3p. A shell may have gaps between its marks, so its centre is a mean and needn't be a level. Weight in a distant band can pull a mark far out, and the centre too.", "The U lowers the filled states of the shell that it acts on and raises the empty ones, so these figures depend on its size.", "The shares of the highest filled and the lowest empty state are means over any states that are degenerate with them. Those within 0.3 eV can differ, since a flatter band nearby can outweigh that state.", "The rest of the states lies in shells that aren't named, such as most elements' outer s, or in no orbital, as between the atoms. Most metals' empty p shells aren't projected on, so their neighbours' counts and shares take in part of that weight.", "The empty d shell of Cs isn't projected on, so the other atoms' shares take in part of that weight.", "These states are calculated without spin–orbit coupling, which would split Cs 5p.", "The remaining notes are on the crystal's structure and ground state.", "The gap in r²SCAN+U may be too narrow, but a U on Mo or W can also open a gap in a crystal that is really a metal.", "r²SCAN+U can choose the wrong magnetic order, or give one to a crystal that really has none."], "caution": "The crystal's structure or ground state is in some doubt; see the notes after the results.", "structure": {"cell": {"a": 7.824, "c": 19.1}, "sites": [["Cs", "6c", 0, 0, 0.3808], ["K", "3a", 0, 0, 0], ["Mo", "9d", 0.5, 0, 0.5], ["F", "18h", 0.1324, 0.8676, 0.1542], ["F", "18h", 0.1538, 0.8462, 0.7277]], "relaxed_in": "r²SCAN+U (U = 2.7 eV on Mo)", "starting_structure": "a calculated one from the Alexandria database"}, "values": {"filled_shells": {"Cs 5p": {"electrons_per_atom": 6.0, "centre_eV": -7.27, "lower_mark_eV": -7.4, "upper_mark_eV": -6.3}, "K 3p": {"electrons_per_atom": 6.0, "centre_eV": -12.04, "lower_mark_eV": -12.2, "upper_mark_eV": -12.0}, "Mo 4d": {"electrons_per_atom": 3.8, "centre_eV": -2.85, "lower_mark_eV": -6.7, "upper_mark_eV": -0.3}, "F 2p": {"electrons_per_atom": 5.7, "centre_eV": -4.56, "lower_mark_eV": -6.6, "upper_mark_eV": -3.0}}, "shares_within_0.3_eV_of_the_valence_band_top_percent": {"Mo 4d": 63, "F 2p": 34, "the rest": 3}, "shares_within_0.3_eV_of_the_conduction_band_bottom_percent": {"Mo 4d": 84, "F 2p": 5, "the rest": 11}, "shares_of_the_highest_filled_state_percent": {"Mo 4d": 62, "F 2p": 35, "the rest": 4}, "shares_of_the_lowest_empty_state_percent": {"Mo 4d": 79, "F 2p": 5, "the rest": 16}, "other_spins_edge_below_the_valence_band_top_eV": 0.3, "other_spins_edge_above_the_conduction_band_bottom_eV": 0.11, "top_and_bottom_have_opposite_spins": false}, "ground_state": {"method": "r²SCAN+U", "program": "our DFT code", "energy_above_hull_meV_per_atom": 10, "magnetic_order": "ferrimagnetic", "kind_of_order_is_decided_in_this_method": false}, "notes_on_the_results": {"notes": ["The highest energy at which Cs 5p holds most of the states is −7.12 eV, with no empty range between that and the next filled states. The highest energy at which K 3p holds most of the states is −11.97 eV, and the next band begins 4.30 eV above that.", "The remaining notes are on the crystal's structure and ground state.", "The magnetic order is undecided, since the lowest states are too close to rank with confidence.", "The gap depends on the order: in r²SCAN+U and on the same k-points, another state, with opposed spins and no net moment, has a gap that is 0.33 eV wider."]}, "run_times": {"this_property": ["Our DFT code, r²SCAN+U single point with density of states (18 atoms, 4×4×4 k-mesh, 9×9×9 k-mesh for the density of states, spin-polarised): 81 s on 16 vCPUs (Intel Xeon)."]}}